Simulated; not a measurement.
{"formula": "ICl2", "space_group": "P1", "property": "Bader charges", "method": {"name": "r²SCAN+rVV10, with Bader's analysis of the density", "program": "our DFT code", "known_error": "In our tests on over 100 crystals, our DFT code's and VASP's mean charges of an element differed by 0.01 e in the median, and by about 0.3 e at most, in perchlorates, where our DFT code's match a calculation with all the electrons."}, "notes": ["Sites are numbered by element in the order of the structure's list, and are given only where an element's atoms differ by 0.05 e or more.", "A Bader charge is not an oxidation state: in a salt it's usually smaller, and in an alloy it also counts how the atoms share the space.", "Our own script averages the atoms' charges, and gives any maximum of the density on a bond between two like atoms of a non-metal or metalloid to those atoms.", "The values leave out spin–orbit coupling.", "The remaining notes are on the crystal's structure and ground state.", "The gap of a halide in r²SCAN+rVV10 is typically 25 to 35% too narrow, by our tests.", "With spin–orbit coupling a gap in r²SCAN+rVV10 is usually too narrow, so it needn't be nearer the real one than the gap without."], "caution": "The crystal's structure or ground state is in some doubt; see the notes after the results.", "structure": {"cell": {"a": 4.178, "b": 6.884, "c": 7.562, "alpha": 83.87, "beta": 91.15, "gamma": 71.62}, "sites": [["I", "1a", 0, 0, 0], ["I", "1a", 0.1638, 0.7002, 0.5247], ["Cl", "1a", 0.0838, 0.2558, 0.7811], ["Cl", "1a", 0.4221, 0.7029, 0.8341], ["Cl", "1a", 0.6464, 0.2378, 0.1796], ["Cl", "1a", 0.9172, 0.6791, 0.2193]], "relaxed_in": "r²SCAN+rVV10", "starting_structure": "a calculated one from the Open Quantum Materials Database"}, "values": {"mean_charges_e": {"I": 0.77, "Cl": -0.39}, "charges_of_unlike_sites_e": {"I1": 1.14, "I2": 0.41}, "mean_basin_volumes_Å3": {"I": 34.7, "Cl": 30.6}}, "ground_state": {"method": "r²SCAN+rVV10", "program": "our DFT code", "energy_above_hull_meV_per_atom": 22, "magnetic_order": "none"}, "notes_on_the_results": {"notes": ["The basins leave out 6% of the cell, where the density is under 0.001 electrons per bohr³.", "The remaining notes are on the crystal's structure and ground state.", "The crystal's relaxation moved far from the starting structure.", "Learned potentials relaxed some other structures of this formula and put them higher, and DFT didn't calculate them, so one may still be lower."]}, "run_times": {"this_property": ["Our DFT code, r²SCAN+rVV10 single point with Bader charges (6 atoms, 210 k-points): 8 s on 16 vCPUs (AMD EPYC)."]}}